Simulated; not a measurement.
{"formula": "NaZnPO4", "space_group": "I-4", "property": "orbital make-up of the electronic states", "method": {"name": "r²SCAN, with Löwdin's projections of the states", "program": "our DFT code", "known_error": "In our tests on 61 crystals, our DFT code and VASP agreed within 0.05 eV on a centre and 1 point on a share nine times in ten, but another choice of orbitals often changes a share by 10 to 60% of itself, and typically moves a centre by 0.1 eV, or by 0.3 for an early metal's d and 0.7 for a metal's p."}, "notes": ["Our DFT code projects the states on free atoms' orbitals, made orthogonal by Löwdin's method, and our own script averages over energy, so counts and shares are approximate.", "A shell's centre is the mean energy of the middle 80% of its filled states, over all its element's atoms, and its marks are the means around their 10% and 90% points. Its count includes its share of the bonds, so a formally empty shell has one too.", "What a shell has below the lowest energy that is counted, as in the 2s bands of N, O and F, is left out, so its count can be short.", "In our tests against measurement (in arXiv:1505.05245 and arXiv:2007.11150), r²SCAN put the d states of Zn and Cd 1.6 to 3.2 eV too high.", "Energies are from the valence-band top, and states are counted down to −12 eV, or −17 for Zn 3d. A shell may have gaps between its marks, so its centre is a mean and needn't be a level. Weight in a distant band can pull a mark far out, and the centre too.", "The shares of the highest filled and the lowest empty state are means over any states that are degenerate with them. Those within 0.3 eV can differ, since a flatter band nearby can outweigh that state.", "The remaining notes are on the crystal's structure and ground state.", "The gap in r²SCAN is typically 20 to 30% too narrow, by our tests."], "caution": "Some of these results are doubtful; see the notes after them.", "values": {"filled_shells": {"Zn 3d": {"electrons_per_atom": 9.9, "centre_eV": -3.7, "lower_mark_eV": -5.3, "upper_mark_eV": -1.6}, "P 3p": {"electrons_per_atom": 1.1, "centre_eV": -4.83, "lower_mark_eV": -5.9, "upper_mark_eV": -2.4}, "O 2p": {"electrons_per_atom": 5.2, "centre_eV": -2.61, "lower_mark_eV": -6.2, "upper_mark_eV": -0.3}}, "shares_within_0.3_eV_of_the_valence_band_top_percent": {"O 2p": 89, "Zn 3d": 10, "the rest": 1}, "shares_within_0.3_eV_of_the_conduction_band_bottom_percent": {"O 2p": 4, "the rest": 96}, "shares_of_the_highest_filled_state_percent": {"O 2p": 88, "Zn 3d": 10, "the rest": 1}, "shares_of_the_lowest_empty_state_percent": {"O 2p": 2, "the rest": 98}}, "structure": {"cell": {"a": 5.091, "c": 7.42}, "sites": [["Na", "2a", 0, 0, 0], ["Zn", "2b", 0, 0, 0.5], ["P", "2c", 0, 0.5, 0.25], ["O", "8g", 0.1456, 0.2951, 0.3659]], "relaxed_in": "r²SCAN", "starting_structure": "a calculated one from the Open Quantum Materials Database"}, "ground_state": {"method": "r²SCAN", "program": "our DFT code", "energy_above_hull_meV_per_atom": 9, "magnetic_order": "none"}, "notes_on_the_results": {"notes": ["The rest of the states lies in shells that aren't named, such as most elements' outer s, or in no orbital, as between the atoms. At the conduction-band bottom it is so large that the named shells are a poor description. Most metals' empty p shells aren't projected on, so their neighbours' counts and shares take in part of that weight.", "The remaining notes are on the crystal's structure and ground state.", "The crystal lies 9 meV per atom above another structure of this formula, in space group P2_1/c."]}, "run_times": {"this_property": ["Our DFT code, r²SCAN single point with density of states (7 atoms, 7×7×7 k-mesh, 15×15×15 k-mesh for the density of states): 20 s on 16 vCPUs (Intel Xeon)."]}}